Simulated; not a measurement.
{"formula": "ScHfSi4", "space_group": "Amm2", "property": "optical response and colour of a metal", "method": {"name": "r²SCAN", "program": "dft", "known_error": "In our tests on 21 metals, its reflectance near 633 nm missed the measured one by 4 percentage points in the median, but by 19 to 28 in copper, TiN and AuAl₂, and in an earlier test by 38 in VN."}, "notes": ["The spectrum is that of independent particles, without local fields or spin–orbit coupling. The free electrons' damping isn't calculated, but taken as 0.1 eV. The transitions between bands are smeared by 0.1 eV, and their lifetimes, which would smooth peaks and dips, are left out.", "A reflectance is a flat surface's at normal incidence, and the colour is that of its mirror reflection in daylight. They and ε are means over polarisations. The film is free-standing and has that mean ε, and the sunlight is AM1.5G. The sphere is far smaller than the wavelength, and a value for a range is a mean over photon energy. The dip is the lowest clear local minimum from 390 to 750 nm, and its place is only rough.", "The lowest plasmon is taken as the first energy at which ε₁ rises through zero with an ε₂ under 2, or under 5 if that zero is sharp. The strongest peak of energy loss can lie far higher. Over 8 eV ε₁ often grazes zero, so the plasmon can be many eV wide, and another zero could have counted. Its energy hasn't been tested against measurement."], "values": {"unscreened_plasma_energy_of_free_electrons_eV": 4.32, "least_unscreened_plasma_energy_over_polarisations_eV": 2.93, "polarisation_of_plasmon_and_onset": "along b", "lowest_plasmon_eV": 18.27, "interband_onset_eV": null, "reflectance_percent": {"450 nm": 50, "550 nm": 55, "633 nm": 55, "650 nm": 55}, "permittivity_at_633_nm": {"ε1": 5.1, "ε2": 25}, "dip_in_reflectance": {"wavelength_nm": 410, "reflectance_percent": 49}, "interband_ε2": {"0.5 eV": 43, "0.75 eV": 27, "1 eV": 27, "1.25 eV": 30, "1.5 eV": 28, "2 eV": 25, "3 eV": 17, "5 eV": 13}, "colour_CIELAB": {"L*": 79, "a*": 0, "b*": 4, "C*": 4}, "sunlight_absorbed_by_an_opaque_piece_percent": 43, "daylight_through_a_10_nm_film_percent": 20, "width_of_hyperbolic_range_eV": 0.0, "absorption_of_a_small_sphere_in_water_um2_per_um3": {"400 to 700 nm": 12, "700 to 1350 nm": 4.4}, "mean_interband_ε2_from_800_to_2500_nm": 29}, "structure": {"cell": {"a": 3.647, "b": 3.69, "c": 14.686}, "sites": [["Sc", "2a", 0, 0, 0], ["Hf", "2b", 0.5, 0, 0.2089], ["Si", "2a", 0, 0, 0.3534], ["Si", "2a", 0, 0, 0.6556], ["Si", "2b", 0.5, 0, 0.5527], ["Si", "2b", 0.5, 0, 0.8528]], "relaxed_in": "r²SCAN", "starting_structure": "a calculated one from the Open Quantum Materials Database"}, "ground_state": {"method": "r²SCAN", "program": "dft", "energy_above_hull_meV_per_atom": 22, "magnetic_order": "none"}, "notes_on_the_results": {"notes": ["The free electrons' plasma energy is 4.32 eV (4.6 along a, 5.1 along b and 2.9 along c). The plasmon is given for light polarised along b, where the crystal conducts best. That polarisation's ε₁ first rises through zero at 1.26 eV, but with an ε₂ of 24 that is too damped to count as a plasmon. The lowest zero that is sharp, or has little loss, is the plasmon at 18.27 eV.", "For light polarised along b, the ε₂ of the transitions between bands is already over 1 at 0.3 eV, the lowest energy that is looked at, so no onset is given. A clear window, in which it stays under 1 just above the plasmon, is looked for only where the plasmon lies under 5 eV.", "At 633 nm, by axis, ε is −0.77 + 23i along a, 4.0 + 25i along b and 12 + 27i along c. Depending on the polarisation, it reflects 56% along a, 55% along b and 54% along c, a contrast of 3 points by the unrounded values.", "The absorption of a small sphere of it in water has no strong, clear peak between 0.5 and 5 eV, but rises to 39 μm² per μm³ by 5 eV. The sphere's plasmon needs ε₁ near −3.5 and a small ε₂.", "From 3.11 eV to 4.36 eV, ε₁ is negative for one polarisation and positive for another, and that is the widest of several such stretches. But to count as hyperbolic it has to be larger in size than ε₂ in both, and no such range is 0.05 eV wide. Within that stretch it comes nearest at 3.91 eV, where ε is 3.0 + 18i along a, 0.47 + 18i along b and −2.6 + 16i along c."]}, "run_times": {"this_property": ["r²SCAN single point with independent-particle optics (6 atoms, 576 k-points, 41 empty bands, k·p interpolation between the k-points): 11 min on 4 vCPUs (AMD EPYC)."]}}